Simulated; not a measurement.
{"formula": "YbTe", "space_group": "Fm-3m", "property": "the elastic constants, and the bulk, shear and Young's moduli", "method": {"name": "small strains, starting from the crystal as relaxed in LAK", "program": "VASP 6.6.1", "run_in": "LAK", "as_run": ["VASP strained the relaxed crystal, in LAK."], "in_general": "The cell is strained slightly along each independent direction, its atoms are relaxed, and the elastic constants are read from the stresses, in the ground state's own method and magnetic order. The moduli are Hill's means for a dense polycrystal at 0 K. They say how a perfect crystal gives at first, and nothing of when it yields or breaks. Our DFT code, VASP or ABINIT gives the forces and stresses, and our own scripts fit the constants to them. Outside our DFT code they also relax the atoms, and they correct VASP's stress for its cutoff."}, "notes": ["VASP strained the relaxed crystal, in LAK."], "values": {"bulk_modulus_in_GPa": 40, "shear_modulus_in_GPa": 30, "Young's_modulus_in_GPa": 72}, "structure": {"cell": {"a": 6.38}, "sites": [["Yb", "4a", 0, 0, 0], ["Te", "4b", 0.5, 0.5, 0.5]], "relaxed_in": "LAK", "starting_structure": "a measured one from the Crystallography Open Database"}, "notes_on_the_results": {"notes": ["Elastic constants in GPa (atoms relaxed under strains of about 2%): C₁₁ = 99.2, C₁₂ = 10.5, C₄₄ = 22.7.", "A polycrystal, by Hill's mean: bulk modulus 40.1 GPa, shear modulus 29.8 GPa, Young's modulus 71.6 GPa, Poisson's ratio 0.20."]}, "run_times": {"this_calculation": ["The learned potential PET-OMat, finite-difference Hessian to precondition DFT's relaxation, 2 runs (2 atoms): 1 s each on 4 vCPUs (AMD EPYC).", "VASP, LAK relaxation in a fixed cell for the elastic constants, 2 runs (2 atoms, 18×18×18 k-mesh, 1 step): 8.2 to 8.3 min each on 16 vCPUs (Intel Xeon).", "Together these used 4.4 vCPU-hours."]}}